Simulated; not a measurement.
{"title": "GeH₂ leaving (*Si)GeH₃, on Si₀.₅Ge₀.₅(100)-(2×1), with one H on each dimer atom (after 2 H₂), at site 3", "sort": "elimination of a divalent product", "process": "chemical etching, by neutral molecules or atoms in a vacuum, with no ions, light or solvent", "equation": "(*Si)GeH₃ → *SiH + GeH₂(g)", "notation": "A star marks an atom that is bound to the rest of the solid, a dot a dangling bond, and (g) one molecule or atom in the gas.", "surface": "Si₀.₅Ge₀.₅(100)-(2×1), with one H on each dimer atom. The surface had already been through (*Si)₂(*SiH)GeH + H₂(g) → (*Si)₂GeH₂ + *SiH₂. Then came (*Si)₂GeH₂ + H₂(g) → (*Si)GeH₃ + *SiH. Each earlier step gave the lowest such product that a search found, whatever its barrier.", "series": [{"series": "A surface atom hands back one end group and leaves with two (the atom's end groups: H₃; the atom's bonds to the solid: 1; the earlier steps: 2 × H₂; the group that moves: H)", "what_changes": "the surface and its site", "here": "Si₀.₅Ge₀.₅(100)-(2×1), with one H on each dimer atom; site 3; (*Si)GeH₃"}], "method": {"slab": "The slab was cut from the bulk crystal, with 7 atomic layers and an H-capped back. The lowest 2 layers and their H are held. For this record DFT relaxed all but the 32 held atoms of the slab's 84 (Ge₂₈Si₂₈H₂₈), in a periodic cell of 11.07 by 11.07 Å at 90° (1.22 nm²) that is 25 Å high. The cell's sides and the held atoms' places were set beforehand, with our DFT code, another plane-wave PAW code.", "dft": "Plane-wave PAW DFT in VASP 6.6.1, with a cutoff of 500 eV, a 2×2 mesh of k-points shifted from Γ by 0.5 and 0.5 of a step, Gaussian smearing of 0.01 eV and a dipole correction. Each gas is one molecule in a box, at the same cutoff. The PAW datasets are VASP's Ge_GW, Ge_d, H_GW and Si, whose projectors are applied in real space on slabs. Of an element's two, the one with the d shell as valence is for its atoms in the bonds that the search named, those that leave, those bound to N, O or F before the step, and a gas's. Structures were converged on r²SCAN+rVV10's own forces, to 0.03 eV/Å unless a doubt says otherwise, by our optimiser, in which a learned potential only chooses the next point. Each energy is then a single point from a fresh start, with its total moment held at a whole number. Where a closed shell on a slab had orbitals that polarise easily, or a narrow gap, a start with opposed moments was tried too, and a triplet if that won, if the gap was narrow or, in r²SCAN+rVV10, if one atom had filled and empty levels close together. A molecule with a small gap was tried at other total moments. Other methods began from r²SCAN+rVV10's moments, and on a slab kept an open shell's total. The lowest state is given, and that search can miss a lower one. The values in HSE06-D3(BJ), rev-vdW-DF2 and RPBE are such single points on r²SCAN+rVV10's structures, and not those methods' own minima or saddles. RPBE has no dispersion term, so can put a state that dispersion binds, as it does a large adsorbed molecule, far too high. Short launches in RPBE start each run, seed its spins, and print the charges of r²SCAN+rVV10's orbitals, which they then hold still. Their energies and forces, of which VASP can warn, aren't used. HSE06's exact exchange is on VASP's coarser grid (PRECFOCK = Fast), which by an estimate puts about 1% of such cases off by 0.02 to 0.05 eV, or over 10% of a small value.", "search": "Paths were searched with the potential PET-MAD (PET-MAD-S 1.6, learned from r²SCAN without spin), with D3(BJ) added. From 3 choices of reacting atoms it relaxed 112 poses with the bonds half made, tried to climb from 20 of them to saddles, and drove the bonds from 10 other starts, and found 14 paths, repeats included. 3 of the lowest paths were then tried in DFT. The record gives the lowest, preferring those without side reactions. Each saddle has a negative curvature in DFT, and was followed down on both sides. A lower path, or another reaction altogether, may exist. Beside those counts, a second search from 34 new starts, with another learned potential, offered DFT one further path. The path that is given came from it. The lowest product was also sought by a second search, from new starts.", "clusters": "A value “on a cluster” is the slab's in HSE06-D3(BJ), plus the named method's less HSE06-D3(BJ)'s on H12Ge3Si2, which is cut from each structure around the reacting atoms, with H on its 8 cut bonds. A gas is its own cluster. Those runs are PySCF's, all-electron and scalar-relativistic (X2C), with density fitting and no counterpoise correction. The functionals are in x2c-TZVPPall with added diffuse functions, and the VV10 and rVV10 terms are evaluated on densities that were converged without them. CCSD(T) is on restricted Hartree–Fock orbitals in x2c-TZVPPall, with a frozen core, and without the empty natural orbitals that MP2 and HSE06 hardly fill. MP2 adds those orbitals and the step to x2c-QZVPPall with diffuse functions, without extrapolating. Whatever the cluster leaves out, such as most of a molecule's binding by dispersion, stays the hybrid's. As a test of the cut, the change from r²SCAN+rVV10 to HSE06-D3(BJ) in the reaction energy differs by 0.14 eV between cluster and slab, or 7% of that value. In six steps of deposition, ωB97M-V's values on a cluster lay a mean 0.07 eV (6%) from its values on the whole slab in our DFT code, mostly binding more, and 0.19 eV (25%) for one adsorption.", "zero_point_terms": "They are harmonic, from the vibrations of 9 atoms at and around the reacting bonds, with all the others held. DFT's are from central differences of 0.03 Å, which soften the turning of an X–H, so that a free H₂'s or HF's reads up to about 200i cm⁻¹. "}, "known_errors": ["Against seven measured activation energies of eliminations from silanes, halodisilanes and germanes in the gas, r²SCAN+rVV10 with zero-point terms was off by 0.18 eV on average (8%), and missed our mark on the changes between like reactions (0.28 eV off, or about 100% of their mean size). On those molecules ωB97M-V (7%) and CCSD(T) (5%) met our marks. Taking SiF₂, SiCl₂, GeCl₂ or GeBr₂ out of a whole dimer on a perfect (100) terrace needed about twice the energy that their measured desorption temperatures imply (2.1 eV or 93% more, for an assumed prefactor of 10¹⁴ per second), which missed our mark, so a real face probably loses them by another route. These checks, and any counts of repeated searches, are from calculations in our DFT code, another code. The quickest 26 of 28 steps that were searched afresh in both codes had the same sort of outcome, though in one a search found only a part of the path. Their r²SCAN+rVV10 barriers and other energies differed by a mean 0.018 eV (under 2%), and by at most 0.05 eV but for two reaction energies (0.13 and 0.28 eV), whose searches probably found different products. The other 2 weren't compared.", "In a random 44 steps with a whole barrier, a harder search from another seed moved that by a mean 0.04 eV (3%), and lowered no highest saddle by over 0.05 eV, but in two it found only a barrier 0.3 or 0.5 eV (5 or 48%) higher. Of eight with a partial or stray path, it lowered one by 1.05 eV (75% of those barriers' mean). Of 11 with no barrier, it gave a saddle in one. ", "Energies are electronic ones, extrapolated to no smearing, with no zero-point, thermal or entropy terms and no spin–orbit coupling. They hold for this slab and coverage, and the slab's size wasn't varied for this case.", "A surface that earlier steps prepared may not be in its lowest form. ", "The earlier steps leave the group in a pit, where its neighbours' new atoms can press on it, and its leaving relieves that strain. "], "doubts": ["The alloy is one random arrangement, with each layer half Ge and every dimer Si–Ge, whereas Ge gathers at a real face.", "Some of these results are doubtful; see the notes after them."], "reacting_bonds": {"mechanism_searched": "The reacting Ge atom hands H to the Si atom below it, and leaves.", "site_and_mechanism": "directly", "bonds_to_form": ["Si47–H81"], "bonds_to_break": ["Ge50–H81", "Ge50–Si47"]}, "outcome": "One saddle was found on the path. After that the new bonds are made, but what leaves had to be dragged off, and fell back when it was let go, so the path's end is no minimum. The path's end lies 0.50 eV above the saddle, so the whole step needs more than its barrier. The step's largest rise is from the surface before the step to the products apart.", "values": [{"quantity": "barrier, for a part of the step", "definition": "The energy of the saddle less that of the surface before the step.", "eV": {"r²SCAN+rVV10": 1.3, "CCSD(T) on a cluster": 1.45, "HSE06-D3(BJ)": 1.38, "rev-vdW-DF2": 1.17, "RPBE": 1.16, "ωB97M-V on a cluster": 1.43}, "agreement": "The slab's 3 methods with dispersion span 0.21 eV, or 16% of r²SCAN+rVV10's value.", "zero_point_term_to_add_eV": {"r²SCAN+rVV10": -0.07}}, {"quantity": "largest rise", "definition": "Each method's own largest rise from one state to a later one, between the reactants and the products, among the states that it calculated. In r²SCAN+rVV10 it's from the surface before the step to the products apart.", "eV": {"r²SCAN+rVV10": 2.08, "CCSD(T) on a cluster": 1.99, "HSE06-D3(BJ)": 2.17, "rev-vdW-DF2": 1.87, "RPBE": 1.25, "ωB97M-V on a cluster": 1.9}, "agreement": "The slab's 3 methods with dispersion span 0.30 eV, or 14% of r²SCAN+rVV10's value.", "zero_point_term_to_add_eV": {"r²SCAN+rVV10": -0.14}}, {"quantity": "reaction energy", "definition": "The energy of the products apart less that of the surface before the step. It's negative where the step releases energy. The surface after was relaxed from this path's end, and may not be in its lowest form.", "eV": {"r²SCAN+rVV10": 2.08, "CCSD(T) on a cluster": 1.99, "HSE06-D3(BJ)": 2.17, "rev-vdW-DF2": 1.87, "RPBE": 1.25, "ωB97M-V on a cluster": 1.9}, "agreement": "The slab's 3 methods with dispersion agree on the sign, and span 0.30 eV, or 14% of r²SCAN+rVV10's value. RPBE, without dispersion, has the same sign as r²SCAN+rVV10.", "zero_point_term_to_add_eV": {"r²SCAN+rVV10": -0.14}}], "notes": ["Where two minima follow each other on the path, the saddle between them wasn't located. They can differ in conformation or in bonding.", "A separate search over sites and conformers found no product of this equation alone that lies more than 0.05 eV below this path's.", "No rate is given, since the barrier or the vibrations that were calculated don't support one."], "states": {"about": "All of these are r²SCAN+rVV10's, unless a key names another method. An atom's number is its place in the cell, and a bonded neighbour is any atom within about 1.3 times the sum of the covalent radii, which at a saddle can be a mere contact. Energies count from the surface before the step, with any arriving gas far away. An imaginary wavenumber is from DFT's curvature along a direction that the optimiser's model gave, so its size is roughly a lower limit. Stiff vibrations are the harmonic ones above 1300 cm⁻¹, of the atoms around the reacting bonds alone. A slab's gap and edges are those of the whole thin slab at its k-points, surface states and underside included, so they aren't the material's own. Those points omit Γ, so they can overstate even the slab's gap, and serve only to compare states. Where a molecule has no bound empty level, its LUMO is a state of its box. The dipole is the whole cell's, and is positive where its positive end is on top. Bader's charges are left out where their basins were doubtful, and on a slab with covalent bonds between like atoms, where their signs can mislead. Hirshfeld's are on another scale, and are usually several times smaller. ", "in_order": [{"state": "the surface before the step", "is": "a minimum", "energy_eV": 0.0, "lengths_Å": {"Si47–H81": 3.34, "Ge50–H81": 1.53, "Ge50–Si47": 2.39}, "stiff_vibrations_per_cm": [2077, 2103, 2129, 2154], "bonded_neighbours_Å": {"Si47": "Si55 2.34, Ge50 2.39, Ge39 2.40, Ge38 2.42", "Ge50": "H81 1.53, H83 1.53, H74 1.54, Si47 2.39", "H81": "Ge50 1.53"}, "hirshfeld_charges_e": {"Si47": 0.01, "Ge50": 0.17, "H81": -0.06}, "gap_eV": {"r²SCAN+rVV10": 1.79, "HSE06-D3(BJ)": 2.19}, "band_edges_from_the_vacuum_eV": {"r²SCAN+rVV10": {"highest_filled": -5.09, "lowest_empty": -3.3}, "HSE06-D3(BJ)": {"highest_filled": -5.31, "lowest_empty": -3.12}}, "dipole_e_Å": -0.01}, {"state": "the path's start", "is": "a minimum", "energy_eV": 0.0, "lengths_Å": {"Si47–H81": 3.34, "Ge50–H81": 1.53, "Ge50–Si47": 2.39}}, {"state": "the saddle", "is": "a saddle", "energy_eV": 1.3, "lengths_Å": {"Si47–H81": 1.82, "Ge50–H81": 1.72, "Ge50–Si47": 2.41}, "angles_deg": {"Ge50–H81–Si47": 86, "Ge50–Si47–H81": 45}, "imaginary_wavenumber_per_cm": 317, "stiff_vibrations_per_cm": [1484, 2036, 2070, 2172], "bonded_neighbours_Å": {"Si47": "H81 1.82, Si55 2.34, Ge50 2.41, Ge39 2.43, Ge38 2.45", "Ge50": "H83 1.54, H74 1.54, H81 1.72, Si47 2.41", "H81": "Ge50 1.72, Si47 1.82"}, "hirshfeld_charges_e": {"Si47": 0.06, "Ge50": 0.12, "H81": -0.05}, "gap_eV": {"r²SCAN+rVV10": 1.79, "HSE06-D3(BJ)": 2.17}, "dipole_e_Å": -0.01}, {"state": "intermediate 1", "is": "a minimum", "energy_eV": 1.15, "lengths_Å": {"Si47–H81": 1.57, "Ge50–H81": 1.9, "Ge50–Si47": 2.63}}, {"state": "the path's end", "is": "no minimum, but the point to which the atoms were dragged", "energy_eV": 1.8, "lengths_Å": {"Si47–H81": 1.5, "Ge50–H81": 2.99, "Ge50–Si47": 4.04}}, {"state": "the surface after the step", "is": "a minimum", "lengths_Å": {"Si47–H81": 1.49}, "stiff_vibrations_per_cm": [2158, 2192], "bonded_neighbours_Å": {"Si47": "H81 1.49, Si55 2.33, Ge38 2.38, Ge39 2.40", "H81": "Si47 1.49"}, "hirshfeld_charges_e": {"Si47": 0.06, "H81": -0.07}, "gap_eV": {"r²SCAN+rVV10": 1.81, "HSE06-D3(BJ)": 2.2}, "band_edges_from_the_vacuum_eV": {"r²SCAN+rVV10": {"highest_filled": -5.07, "lowest_empty": -3.26}, "HSE06-D3(BJ)": {"highest_filled": -5.28, "lowest_empty": -3.08}}, "dipole_e_Å": 0.01}, {"state": "the leaving gas", "is": "a molecule of GeH₂", "stiff_vibrations_per_cm": [1905, 1918], "bonded_neighbours_Å": {"Ge50": "H83 1.59, H74 1.59"}, "hirshfeld_charges_e": {"Ge50": 0.23}, "homo_lumo_gap_eV": {"r²SCAN+rVV10": 2.44, "HSE06-D3(BJ)": 3.16}}]}, "structures": {"about": "Positions in Å of the reacting groups and the atoms that hold them, with the vacuum along +z. The minima and saddles are r²SCAN+rVV10's. The slab is periodic in its plane, so two bonded atoms may be printed a cell apart.", "the path's start": "Ge38 10.94 8.28 12.52; Ge39 8.37 11.12 12.61; Si47 9.77 9.78 14.02; Ge50 8.42 9.47 15.97; Si55 11.66 10.68 15.06; H74 8.58 10.81 16.71; H81 8.88 8.35 16.91; H83 6.93 9.30 15.68", "the saddle": "Ge38 10.95 8.30 12.54; Ge39 8.35 11.09 12.63; Si47 9.78 9.80 14.10; Ge50 8.62 9.55 16.20; Si55 11.70 10.70 15.10; H74 9.65 9.69 17.35; H81 9.72 8.51 15.38; H83 7.72 8.36 16.56", "the surface after the step": "Ge38 11.00 8.29 12.45; Ge39 8.35 11.09 12.62; Si47 9.82 9.73 13.94; Si55 11.64 10.65 15.08; H81 9.04 8.95 14.93"}, "notes_on_the_results": {"doubts": ["Another proposed path, which might be lower, came to nothing in DFT. What was to leave only moved into another bond."]}, "run_times": ["search for the lowest product with the learned potential PET-MAD and D3(BJ), 3 runs (82 to 84 atoms): 164 to 379 s each on 16 vCPUs (AMD EPYC).", "relaxations with the learned potential PET-MAD and D3(BJ) (84 atoms): 189 s on 8 vCPUs (AMD EPYC).", "search for the step's paths with the learned potential PET-MAD and D3(BJ) (84 atoms): 1,705 s on 16 vCPUs (Intel Xeon).", "starts for a second search with the learned potential PET-MAD and D3(BJ) (84 atoms): 512 s on 8 vCPUs (AMD EPYC).", "searches for saddles and their ends with a learned potential, and not DFT (84 atoms): 53 s on one shared H100.", "single points on a second search's paths with the learned potential PET-MAD and D3(BJ) (84 atoms): 43 s on 4 vCPUs (AMD EPYC).", "first guesses at the step's saddles with the learned potential PET-MAD and D3(BJ) (84 atoms): 297 s on 16 vCPUs (Intel Xeon).", "relaxations with a learned potential, and not DFT (81 atoms): 9 s on one shared H100.", "checks of the proposed structures with the learned potential PET-MAD and D3(BJ) (84 atoms): 18 s on 8 vCPUs (Intel Xeon).", "single points of a molecule or a capped cluster in HSE06-D3(BJ), ωB97M-V, r²SCAN+rVV10, in a triple-zeta basis, in PySCF, 4 runs (3 to 17 atoms): 11 to 103 s each on 8 vCPUs (AMD EPYC).", "CCSD(T) of a molecule or a capped cluster in a triple-zeta basis, with MP2 in a quadruple-zeta one, in PySCF, 2 runs (17 atoms): 370 to 614 s each on 16 vCPUs (AMD EPYC).", "CCSD(T) of a molecule or a capped cluster in a triple-zeta basis, with MP2 in a quadruple-zeta one, in PySCF, 2 runs (3 to 14 atoms): 10 to 133 s each on 8 vCPUs (AMD EPYC, Intel Xeon)."]}